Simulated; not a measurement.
{"formula": "Co", "space_group": "P6_3/mmc", "property": "sound speeds, the Debye temperature, and rough estimates of the thermal conductivity", "method": {"name": "Christoffel's equation for sound, starting from the crystal as relaxed in revPBE+D3", "program": "dft", "run_in": "revPBE+D3", "by_quantity": ["Debye temperature, longitudinal speed of sound, transverse speed of sound: revPBE+D3, from the elastic constants"], "in_general": "The elastic constants, from strained cells in the ground state's own method, give the speeds and the Debye temperature. Cahill's model gives the conductivity of a glass, and Slack's formula a rough one for the crystal, with no scattering calculated and the anharmonicity guessed from Poisson's ratio. In our test on 51 measured crystals, with r²SCAN's elastic constants, Slack's was typically off by a factor of 2.6, either way. The ground state's own program gives the stresses. Our own scripts fit the elastic constants to them, and apply the published formulas."}, "values": {"longitudinal_sound_speed_of_a_polycrystal_in_km/s": 6.52, "shear_sound_speed_of_a_polycrystal_in_km/s": 3.6, "Debye_mean_of_the_sound_speeds_in_km/s": 4.0, "highest_sound_speed_in_any_direction_in_km/s": 7.03, "lowest_sound_speed_in_any_direction_in_km/s": 3.42, "acoustic_impedance_of_a_polycrystal_in_MRayl": 61.0, "Debye_temperature_from_the_elastic_constants_in_K": 544, "least_lattice_thermal_conductivity_at_300_K_by_Cahill's_model_in_W/(m_K)": 1.3, "lattice_thermal_conductivity_at_300_K_by_Slack's_formula_in_W/(m_K)": null}, "structure": {"cell": {"a": 2.463, "c": 3.981}, "sites": [["Co", "2c", "1/3", "2/3", 0.25]], "relaxed_in": "revPBE+D3", "starting_structure": "a measured one from the Crystallography Open Database"}, "notes_on_the_results": {"notes": ["Sound, from the elastic constants by the DFT code's revPBE+D3: in a polycrystal 6.52 km/s lengthwise and 3.60 in shear, from a bulk modulus of 236 GPa, a shear modulus of 121 GPa and a density of 9.36 g/cm³. Its acoustic impedance is 61.0 MRayl.", "The three waves' speeds in km/s are 6.59, 3.46 and 3.42 along a; 7.03, 3.46 and 3.46 along c. Over all directions they range from 3.42 to 7.03.", "Debye temperature: 544 K, from a mean speed of 4.00 km/s, which is over the single crystal's directions and weights the slowest waves most.", "Cahill's model gives 1.30 W/(m K) at 300 K for the conductivity that its lattice would have as a glass, which is roughly the least that it could have.", "In revPBE+D3 it is a metal, whose electrons carry and scatter heat, so Slack's estimate is left out."]}, "run_times": {"this_calculation": ["revPBE+D3 relaxation in a fixed cell for the elastic constants, 5 runs (2 atoms, 22,869 k-points, spin-polarised): from 7 s (1 step) to 2.3 min (5 steps) on 16 vCPUs, summing to 4.4 min."]}}